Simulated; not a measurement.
{"formula": "Pd9ZnIn2", "space_group": "P4/mmm", "property": "orbital make-up of the electronic states", "method": {"name": "r²SCAN, with Löwdin's projections of the states", "program": "our DFT code", "known_error": "In our tests on 61 crystals, our DFT code and VASP agreed within 0.05 eV on a centre and 1 point on a share nine times in ten, but another choice of orbitals often changes a share by 10 to 60% of itself, and typically moves a centre by 0.1 eV, or by 0.3 for an early metal's d and 0.7 for a metal's p."}, "notes": ["Our DFT code projects the states on free atoms' orbitals, made orthogonal by Löwdin's method, and our own script averages over energy, so counts and shares are approximate.", "A shell's centre is the mean energy of the middle 80% of its filled states, over all its element's atoms, and its marks are the means around their 10% and 90% points. Its count includes its share of the bonds, so a formally empty shell has one too.", "In our tests against measurement (in arXiv:1505.05245 and arXiv:2007.11150), r²SCAN put the d states of Zn and Cd 1.6 to 3.2 eV too high.", "Energies are from the Fermi level, and states are counted down to −12 eV, or −17 for Zn 3d, In 5s and In 5p. A shell may have gaps between its marks, so its centre is a mean and needn't be a level. Weight in a distant band can pull a mark far out, and the centre too.", "Densities of states are of both spins, and are converged to about 5%, except beside narrow peaks and in dips. Those at the Fermi level are averaged over about 0.1 eV, so beside a steep edge they take in its tail.", "The rest of the states lies in shells that aren't named, such as most elements' outer s, or in no orbital, as between the atoms. Most metals' empty p shells aren't projected on, so their neighbours' counts and shares take in part of that weight.", "These states are calculated without spin–orbit coupling, which would split In 5p."], "values": {"filled_shells": {"Pd 4d": {"electrons_per_atom": 9.4, "centre_eV": -2.54, "lower_mark_eV": -4.3, "upper_mark_eV": -0.8}, "Zn 3d": {"electrons_per_atom": 10.0, "centre_eV": -6.92, "lower_mark_eV": -7.0, "upper_mark_eV": -6.3}, "In 5s": {"electrons_per_atom": 1.1, "centre_eV": -6.06, "lower_mark_eV": -7.8, "upper_mark_eV": -0.7}, "In 5p": {"electrons_per_atom": 1.9, "centre_eV": -3.62, "lower_mark_eV": -5.7, "upper_mark_eV": -1.1}}, "states_at_the_fermi_level_per_eV_per_atom": 0.84, "mean_states_per_eV_per_atom_in_ranges_from_the_fermi_level": {"−1.5 to 0 eV": 1.35, "−0.3 to 0 eV": 1.04, "0 to 0.3 eV": 0.58, "0 to 1.5 eV": 0.27}, "shares_at_the_fermi_level_percent": {"Pd 4d": 78, "In 5s": 4, "In 5p": 3, "the rest": 15}, "states_at_the_fermi_level_per_eV_per_atom_of_its_element": {"Pd 4d": 0.87, "Zn 3d": 0.018, "In 5s": 0.2, "In 5p": 0.16}}, "structure": {"cell": {"a": 3.981, "c": 11.735}, "sites": [["Pd", "1a", 0, 0, 0], ["Pd", "2e", 0, 0.5, 0.5], ["Pd", "2g", 0, 0, 0.329], ["Pd", "4i", 0, 0.5, 0.1579], ["Zn", "1c", 0.5, 0.5, 0], ["In", "2h", 0.5, 0.5, 0.3284]], "relaxed_in": "r²SCAN", "starting_structure": "a calculated one from the Alexandria database"}, "ground_state": {"method": "r²SCAN", "program": "our DFT code", "energy_above_hull_meV_per_atom": 44, "magnetic_order": "none"}, "notes_on_the_results": {"notes": ["Within 1.5 eV of the Fermi level the density of states, per eV and atom and averaged over about 0.1 eV, is highest (2.85) at the lower end of that range. Within 1.5 eV of the Fermi level it is lowest (0.15) at +0.95 eV."]}, "run_times": {"this_property": ["Our DFT code, r²SCAN single point with density of states (12 atoms, 243 k-points, 1,734-point k-mesh for the density of states): 14 s on 16 vCPUs (AMD EPYC)."]}}